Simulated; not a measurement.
{"about": "The threshold displacement energy is the least kinetic energy that one atom of a crystal has to be given for a defect to be left behind. It decides which ions and electrons damage the crystal in plasma etching, ion implantation and electron microscopy, and it depends strongly on the direction of the kick.", "case": "O, bonded to 3 In and 1 Zn, in InGaZnO4 (layered, Ga/Zn-ordered structure), kicked in one direction (random direction 6, along [−0.12 −1 0.98], 48° from pointing at a bonded neighbour)", "series": ["Displacing O, bonded to 3 In and 1 Zn, in InGaZnO4 (layered, Ga/Zn-ordered structure), as the kick's direction (indexed in axes of about 5.8, 3.3 and 8.6 Å) changes", "Displacing an atom Q, bonded to 3 A and 1 Z, in crystals AXZQ4 of the layered, Ga/Zn-ordered structure, with the kick's direction fixed (random direction 6, along [−0.12 −1 0.98], 48° from pointing at a bonded neighbour), as the crystal changes"], "method": "Born–Oppenheimer molecular dynamics in r²SCAN, in VASP (plane waves to 400 eV, the PAW files In_d_GW, Ga_d_GW, Zn_GW, O_GW_new, the Γ point alone, no spin, and Gaussian smearing of 0.1 eV), in a cell of 182 atoms at the lattice constants of r²SCAN. One atom of the relaxed crystal is given the kick, and our own velocity Verlet integrator moves the atoms on VASP's forces. Friction on the half of the atoms that lie farthest from the kick stands in for the rest of the crystal. A trajectory ends once every atom is back on a site of its own element, though not necessarily its first one, or once the damage has stopped changing. What is left is then relaxed, and counts as damage if an atom is still out of place and the cell lies over 0.5 eV above the perfect one. The kick is raised in strides of 20%, or more while no atom gets far, and the first stride that leaves damage is halved. Where an atom first went over 1.8 bonds and came back, at under two thirds of the threshold, the kicks 9.5% on either side are tried too. This ordered crystal stands in for the films in chips, which are mostly amorphous.", "limits": "The nuclei are classical and start at rest, with no thermal or zero-point motion, which would blur the threshold. The electrons stay in their lowest state without spin, so excited states and doping play no part. The cell as a whole is neutral, though a vacancy and an interstitial in it can take opposite charges. Damage counts as lasting if it's still there at the end, however small the barrier to its healing, so much of it may not survive at room temperature. A stronger kick doesn't always leave more damage, and a narrow window of damage can be missed between the kicks that were tried, or below them.", "tests_of_the_method": "The cell's size, the friction and the rules for ending a trajectory were tested without DFT, on 180 thresholds in eight classical models of Si, diamond, SiC, GaN, CdTe, quartz and MgO, against longer runs in cells of about 4,000 atoms with no friction, and with the damage relaxed in both. Of the thresholds for any damage, 60% were the same and 86% within 20%, but 8% differed by over a factor of 1.5, and those for a vacancy and an interstitial did about as well. In the same models a search in steps of 9.5% found a lower window of damage in a tenth of the cases, a median 30% lower. The PAW files' errors at short range are from two free atoms' energy in r²SCAN, in VASP at 400 eV, less that with all electrons, in PySCF. Of 24 relaxed vacancy–interstitial pairs that were drawn at random (in Al2O3, AlN, GaAs, Ge, MgO, Si3N4, SiC, SiGe, SiO2), and run for 0.5 ps at about 250 K, 24 lasted. ", "lab_check": "In oxides this method missed its check against measurements. It sets r²SCAN's least threshold for a vacancy and an interstitial, over 10 to 16 directions, against one study's least threshold for each atom, as measured by irradiation with electrons: Al in Al2O3, 16.4 against 18 eV (−9%, Radiation Effects 74, 181 (1983)); O in Al2O3, 21.6 against 76 eV (−72%, Radiation Effects 74, 181 (1983)); O in MgO, 19.7 against 49 eV (−60%, J. Chem. Phys. 90, 807 (1989)). Other measurements for O in Al2O3 run from 40 to 90 eV. The median error is 60%, against a pass mark of 25%. Of the 3 pairs whose measured values differ by a factor of 1.5 or more, 3 are in the right order, against a mark of 80%, and the error in their log ratios is 81% of those ratios' size, against a mark of 50%. That is 3 of the 6 atoms that were planned, and the rest were left out for their cost and their little use in chips. Our damage may be among any element and has to last only a picosecond or less, whereas a measurement is put down to one element, and sees only defects that last far longer. The cause of the miss isn't known. These lowest pairs were each run for 0.5 ps at about 280 K and at 890 K. That of O in Al2O3 healed in one of its two runs, but the next lowest, at 23.7 eV, lasted, as did the other two.", "crystal_in_r²SCAN": {"name": "InGaZnO4 (layered, Ga/Zn-ordered structure)", "axes_in_which_directions_are_indexed_Å": {"a": [5.763, 0.0, 0.001], "b": [0.0, 3.3, 0.0], "c": [0.002, 0.0, 8.599]}, "volume_per_atom_Å³": 11.68, "masses_Da": {"In": 114.82, "Ga": 69.72, "Zn": 65.38, "O": 16.0}, "shortest_distance_between_the_supercell's_images_Å": 13.2, "the_struck_atom's_bonds_Å": {"Zn": [1.99], "In": [2.15, 2.17, 2.17]}, "the_struck_atom's_Bader_charge": -1.28, "mean_Bader_charges": {"In": 1.94, "Ga": 1.92, "Zn": 1.32, "O": -1.29}}, "direction": {"name": "random direction 6, along [−0.12 −1 0.98], 48° from pointing at a bonded neighbour", "unit_vector": [-0.079, -0.365, 0.928], "atoms_near_its_line": [{"element": "In", "ahead_Å": 1.08, "aside_Å": 1.86}, {"element": "In", "ahead_Å": 1.46, "aside_Å": 1.6}, {"element": "O", "ahead_Å": 2.65, "aside_Å": 1.06}, {"element": "Ga", "ahead_Å": 4.46, "aside_Å": 0.61}, {"element": "O", "ahead_Å": 4.59, "aside_Å": 1.27}]}, "threshold_displacement_energy_in_r²SCAN": {"for_any_lasting_damage": {"eV": 15.0, "between_eV": [14.3, 15.7]}, "for_a_vacancy_and_an_interstitial": {"eV": 15.0, "between_eV": [14.3, 15.7]}, "about": "Each is the middle of the two kicks that it lies between. The second needs an empty site: one that is left over when as many sites as possible are each given an atom of their own, within 0.8 of their shortest bond, or 0.65 for an atom of another element that has a nearer site. The second is usually sought up to three times the first, or 153 eV. The first also counts switched bonds and swapped atoms, if they cost over 0.5 eV. Either counts damage among any of the crystal's elements, and not only the struck one."}, "kicks_tried_in_r²SCAN": [{"kick_eV": 11.9, "outcome": "no damage: the crystal healed", "farthest_move_of_the_struck_atom_Å": 2.22, "most_kinetic_energy_of_another_atom_eV": 1.6, "fs": 113, "steps": 59, "drift_in_energy_as_percent_of_the_kick": -1.2}, {"kick_eV": 14.3, "outcome": "no damage: the crystal healed", "farthest_move_of_the_struck_atom_Å": 2.87, "most_kinetic_energy_of_another_atom_eV": 1.8, "fs": 206, "steps": 82, "drift_in_energy_as_percent_of_the_kick": -0.8}, {"kick_eV": 15.7, "outcome": "damage (empty sites: 1 O; atoms between sites or sharing one: 1 O)", "farthest_move_of_the_struck_atom_Å": 3.82, "most_kinetic_energy_of_another_atom_eV": 1.9, "stored_energy_eV": 6.02, "fs": 479, "steps": 153, "drift_in_energy_as_percent_of_the_kick": -5.4}, {"kick_eV": 17.2, "outcome": "damage (empty sites: 1 O; atoms between sites or sharing one: 1 O)", "farthest_move_of_the_struck_atom_Å": 4.89, "most_kinetic_energy_of_another_atom_eV": 1.8, "stored_energy_eV": 5.99, "fs": 605, "steps": 192, "drift_in_energy_as_percent_of_the_kick": -6.5}], "course_of_the_weakest_damaging_kick_in_r²SCAN": {"kick_eV": 15.7, "columns": ["fs", "the struck atom's distance from its site, Å", "its kinetic energy, eV", "the cell's potential energy, eV"], "rows": [[2.45, 0.33, 14.92, 0.8], [4.09, 0.55, 13.63, 2.09], [5.76, 0.76, 11.88, 3.79], [8.39, 1.05, 9.08, 6.34], [12.41, 1.43, 6.76, 7.62], [18.44, 1.9, 5.49, 7.24], [28.19, 2.57, 3.21, 9.43], [41.06, 3.17, 1.09, 11.82], [62.84, 3.67, 0.16, 11.49], [93.63, 3.66, 0.06, 10.85], [138.73, 3.46, 0.04, 10.91], [209.39, 3.7, 0.04, 9.91], [314.39, 3.33, 0.16, 9.11], [468.13, 3.52, 0.13, 8.52]], "highest_potential_energy": {"eV": 11.87, "as_percent_of_the_kick": 76, "fs": 38.9, "the_struck_atom's_distance_from_its_site_Å": 3.09}, "most_kinetic_energy_of_another_atom": {"element": "O", "eV": 1.86, "fs": 22.4}, "closest_approaches_Å": {"Ga–Ga": 2.78, "Ga–In": 3.23, "Ga–O": 1.7, "Ga–Zn": 2.9, "In–In": 3.06, "In–O": 1.69, "In–Zn": 3.32, "O–O": 1.78, "O–Zn": 1.74, "Zn–Zn": 3.0}, "error_of_the_PAW_files_for_two_free_atoms_that_close_as_percent_of_the_kick": {"Ga–O": 0.7, "In–O": 0.3, "O–Zn": 0.4}}, "what_it_leaves_in_r²SCAN": {"kick_eV": 15.7, "the_struck_atom_ends": "between sites, 3.5 Å from its start", "empty_sites": [{"element": "O", "from_the_struck_atom's_site_Å": 0.0}], "atoms_out_of_place": 1, "those_atoms": [{"atom": "the struck O (number 12)", "moved_Å": 3.5, "nearest_site": "Zn", "from_that_site_Å": 1.97, "from_the_nearest_empty_site_or_its_periodic_image_Å": 3.5, "neighbours_Å": [["Ga", 1.84], ["Ga", 1.84], ["Zn", 1.9]]}], "atoms_that_took_a_like_atom's_site": 0, "stored_energy_eV": 6.02, "stored_as_percent_of_the_kick": 38}, "energies_by_method": {"about": "Single points in VASP, without spin, on the r²SCAN structures from the kick of 15.7 eV, each less the perfect cell's energy in the same method. They show how far the methods agree on the energies behind the threshold, and aren't thresholds themselves.", "potential_energy_of_its_highest_frame": {"r²SCAN": {"eV": 11.87}, "PBEsol": {"eV": 10.78, "percent_over_r²SCAN": -9.2}, "RPBE": {"eV": 11.36, "percent_over_r²SCAN": -4.3}, "HSE06": {"eV": 12.42, "percent_over_r²SCAN": 4.6}, "with_other_settings": {"r²SCAN on four k-points": {"eV": 11.92, "percent_over_r²SCAN": 0.3}}, "the_methods_agree_on_its_sign": true}, "energy_stored_in_the_relaxed_damage": {"r²SCAN": {"eV": 6.02}, "PBEsol": {"eV": 5.51, "percent_over_r²SCAN": -8.5}, "RPBE": {"eV": 6.02, "percent_over_r²SCAN": -0.1}, "HSE06": {"eV": 6.07, "percent_over_r²SCAN": 0.8}, "with_other_settings": {"r²SCAN on four k-points": {"eV": 6.01, "percent_over_r²SCAN": -0.1}}, "the_methods_agree_on_its_sign": true}, "spin": "In r²SCAN, a start from parallel moments on the atoms around the damage finds no lower state with spin."}, "projectiles_from_r²SCAN's_threshold_for_any_damage": {"about": "The least energy with which each could hand a free atom of this element 15.0 eV, in one head-on collision. These aren't a real ion's thresholds: it loses energy on its way in and pushes on several atoms at once, but in a compound can hand on more by way of another element's atom.", "ions_eV": {"H": 67.3, "He": 23.4, "B": 15.6, "F": 15.1, "Ar": 18.4, "As": 25.9, "Xe": 38.7}, "electron_keV": 99.7}, "doubts": ["Some of these results are doubtful; see the notes after them."], "structures": {"about": "Lengths are in Å, positions are Cartesian, and atoms are counted from 0.", "primitive_cell": {"symbols": ["In", "In", "Ga", "Ga", "Zn", "Zn", "O", "O", "O", "O", "O", "O", "O", "O"], "cell": [[5.7629, 0.0, 0.0012], [0.0, 3.3002, 0.0], [-2.0026, 0.0, 8.5986]], "positions": [[1.8802, 1.6501, 4.2999], [4.7616, 0.0, 4.3005], [-0.0501, 1.6501, 7.3654], [3.8104, 1.6501, 1.2344], [2.8194, 0.0, 7.2937], [0.9409, 0.0, 1.3061], [1.958, 1.6501, 0.9223], [1.8024, 1.6501, 7.6775], [3.8109, 1.6501, 3.1772], [-0.0506, 1.6501, 5.4226], [4.7297, 0.0, 1.0303], [-0.9694, 0.0, 7.5695], [0.902, 0.0, 3.2909], [2.8583, 0.0, 5.3089]]}, "struck_atom_of_the_primitive_cell": 12, "supercell_in_primitive_vectors": [[-2, -1, -1], [1, -2, -1], [1, -3, 1]], "struck_atom_of_the_supercell": {"number": 12, "starts_at": [-2.859, -9.9, -5.305]}, "supercell_after_the_kick_of_15.7_eV": {"symbols": ["In", "In", "Ga", "Ga", "Zn", "Zn", "O", "O", "O", "O", "O", "O", "O", "O", "In", "In", "Ga", "Ga", "Zn", "Zn", "O", "O", "O", "O", "O", "O", "O", "O", "In", "In", "Ga", "Ga", "Zn", "Zn", "O", "O", "O", "O", "O", "O", "O", "O", "In", "In", "Ga", "Ga", "Zn", "Zn", "O", "O", "O", "O", "O", "O", "O", "O", "In", "In", "Ga", "Ga", "Zn", "Zn", "O", "O", "O", "O", "O", "O", "O", "O", "In", "In", "Ga", "Ga", "Zn", "Zn", "O", "O", "O", "O", "O", "O", "O", "O", "In", "In", "Ga", "Ga", "Zn", "Zn", "O", "O", "O", "O", "O", "O", "O", "O", "In", "In", "Ga", "Ga", "Zn", "Zn", "O", "O", "O", "O", "O", "O", "O", "O", "In", "In", "Ga", "Ga", "Zn", "Zn", "O", "O", "O", "O", "O", "O", "O", "O", "In", "In", "Ga", "Ga", "Zn", "Zn", "O", "O", "O", "O", "O", "O", "O", "O", "In", "In", "Ga", "Ga", "Zn", "Zn", "O", "O", "O", "O", "O", "O", "O", "O", "In", "In", "Ga", "Ga", "Zn", "Zn", "O", "O", "O", "O", "O", "O", "O", "O", "In", "In", "Ga", "Ga", "Zn", "Zn", "O", "O", "O", "O", "O", "O", "O", "O"], "cell": [[-9.5233, -3.3002, -8.601], [7.7656, -6.6004, -8.5974], [3.7603, -9.9006, 8.5998]], "positions": [[-1.81, -8.1, -4.33], [1.02, -9.9, -4.34], [-3.7, -8.41, -1.17], [0.03, -8.26, -7.31], [-1.02, -9.87, -1.26], [-2.81, -9.9, -7.58], [-1.84, -8.35, -7.13], [-1.8, -7.97, -0.76], [0.17, -8.17, -5.37], [-3.79, -8.25, -3.43], [0.95, -9.9, -7.54], [-5.05, -9.91, -0.85], [-2.85, -9.92, -1.8], [-0.96, -9.86, -3.55], [-1.86, -4.89, -4.25], [1.06, -6.56, -4.24], [-3.81, -5.0, -1.22], [0.07, -4.96, -7.34], [-0.86, -6.45, -1.29], [-2.79, -6.62, -7.27], [-1.77, -4.99, -7.68], [-1.95, -4.87, -0.9], [0.09, -4.92, -5.4], [-3.81, -4.93, -3.16], [0.94, -6.62, -7.58], [-4.66, -6.71, -1.1], [-2.82, -6.49, -5.29], [-0.85, -6.52, -3.27], [3.88, -14.87, -4.32], [6.74, -16.51, -4.3], [2.0, -14.9, -1.23], [5.88, -14.79, -7.39], [4.78, -16.54, -1.32], [2.87, -16.5, -7.38], [4.01, -14.88, -7.66], [3.84, -14.86, -0.95], [5.81, -14.86, -5.42], [1.95, -14.92, -3.18], [6.74, -16.5, -7.57], [1.08, -16.59, -0.96], [2.9, -16.5, -5.37], [4.82, -16.55, -3.31], [3.87, -11.55, -4.3], [6.73, -13.19, -4.35], [1.92, -11.54, -1.24], [5.82, -11.51, -7.36], [4.79, -13.18, -1.33], [2.97, -13.27, -7.31], [3.95, -11.59, -7.69], [3.78, -11.52, -0.93], [5.76, -11.5, -5.41], [1.93, -11.55, -3.19], [6.79, -13.1, -7.38], [1.12, -13.25, -1.04], [2.9, -13.22, -5.31], [4.84, -13.2, -3.31], [1.88, -11.53, 4.34], [4.78, -13.18, 4.32], [-0.06, -11.56, 7.36], [3.79, -11.54, 1.22], [2.85, -13.14, 7.33], [1.0, -13.24, 1.35], [1.93, -11.54, 0.91], [1.81, -11.49, 7.67], [3.8, -11.55, 3.17], [-0.06, -11.55, 5.43], [4.7, -13.19, 1.02], [-0.99, -13.22, 7.58], [0.94, -13.17, 3.33], [2.9, -13.16, 5.34], [3.87, -8.26, -4.33], [6.74, -9.89, -4.31], [1.93, -8.24, -1.21], [5.82, -8.22, -7.41], [4.79, -9.88, -1.32], [2.94, -9.92, -7.34], [3.96, -8.26, -7.69], [3.81, -8.22, -0.87], [5.79, -8.26, -5.46], [1.98, -8.25, -3.15], [6.75, -9.86, -7.57], [0.98, -9.89, -1.09], [2.9, -9.91, -5.34], [4.84, -9.88, -3.29], [1.83, -8.25, 4.32], [4.75, -9.9, 4.22], [-0.13, -8.28, 7.36], [3.79, -8.24, 1.25], [2.88, -9.84, 7.29], [0.91, -9.9, 1.32], [1.94, -8.25, 0.91], [1.72, -8.28, 7.69], [3.75, -8.2, 3.18], [-0.1, -8.25, 5.43], [4.71, -9.89, 1.08], [-1.02, -9.94, 7.56], [0.89, -9.9, 3.31], [2.87, -9.88, 5.31], [3.9, -4.95, -4.32], [6.76, -6.62, -4.41], [2.0, -4.91, -1.2], [5.76, -4.96, -7.4], [4.81, -6.63, -1.39], [2.91, -6.63, -7.3], [3.89, -4.98, -7.67], [3.86, -5.0, -0.88], [5.78, -4.98, -5.45], [2.01, -4.92, -3.15], [6.75, -6.58, -7.57], [1.09, -6.55, -1.03], [2.92, -6.59, -5.31], [4.89, -6.62, -3.32], [1.83, -4.93, 4.31], [4.62, -6.6, 4.47], [-0.12, -4.94, 7.36], [3.84, -4.98, 1.27], [2.64, -6.58, 7.34], [0.97, -6.56, 1.32], [1.99, -4.92, 0.93], [1.71, -4.9, 7.69], [3.77, -4.99, 3.2], [-0.11, -4.94, 5.42], [4.8, -6.62, 1.16], [-1.01, -6.6, 7.58], [0.9, -6.59, 3.31], [2.73, -6.59, 5.36], [1.88, -1.65, 4.32], [4.75, -3.29, 4.28], [-0.02, -1.67, 7.33], [3.83, -1.7, 1.26], [2.88, -3.34, 7.31], [0.96, -3.26, 1.31], [1.99, -1.63, 0.92], [1.82, -1.66, 7.67], [3.78, -1.68, 3.21], [-0.07, -1.63, 5.41], [4.76, -3.34, 1.1], [-1.0, -3.26, 7.57], [0.88, -3.29, 3.3], [2.84, -3.31, 5.32], [1.9, 1.64, 4.16], [4.77, -0.01, 4.29], [-0.06, 1.64, 7.13], [3.91, 1.58, 1.19], [2.8, 0.01, 7.29], [0.99, 0.05, 1.24], [2.03, 1.69, 0.95], [1.68, 1.63, 7.76], [3.85, 1.63, 3.16], [-0.05, 1.64, 5.29], [4.82, -0.12, 1.2], [-0.94, 0.03, 7.56], [0.92, -0.03, 3.24], [2.84, 0.03, 5.3], [7.65, -11.58, 4.29], [10.51, -13.2, 4.17], [5.76, -11.49, 7.36], [9.51, -11.53, 1.23], [8.62, -13.26, 7.28], [6.68, -13.21, 1.3], [7.65, -11.54, 0.94], [7.6, -11.65, 7.7], [9.55, -11.52, 3.17], [5.74, -11.52, 5.41], [10.35, -13.19, 1.14], [4.84, -13.16, 7.57], [6.67, -13.2, 3.29], [8.66, -13.23, 5.3], [7.68, -8.36, 4.47], [10.55, -9.93, 4.3], [5.82, -8.1, 7.46], [9.59, -8.26, 1.25], [8.7, -10.07, 7.33], [6.68, -9.88, 1.31], [7.72, -8.24, 0.95], [7.74, -8.54, 7.83], [9.56, -8.3, 3.18], [5.68, -8.27, 5.21], [10.51, -9.91, 1.02], [4.87, -9.81, 7.54], [6.72, -9.88, 3.29], [8.67, -9.98, 5.35]]}}, "notes_on_the_results": {"doubts": ["At 15.7 eV the total energy drifted by -0.8 eV, or 5% of the kick."]}, "run_times": ["r²SCAN relaxation of the crystal's own cell in VASP (14 atoms): 1,549 s on 16 vCPUs (Intel Xeon).", "r²SCAN relaxation in VASP (182 atoms): 1,929 s on 32 vCPUs (Intel Xeon).", "a leg of a r²SCAN trajectory in VASP, 17 runs (182 atoms): 1,488 to 7,806 s each on 32 vCPUs (AMD EPYC, Intel Xeon).", "r²SCAN relaxation after a trajectory, in VASP, 2 runs (182 atoms): 1,728 to 3,641 s each on 32 vCPUs (AMD EPYC).", "single points in VASP (r²SCAN, PBEsol, RPBE), 3 runs (182 atoms): 715 to 1,003 s each on 32 vCPUs (AMD EPYC).", "single point in VASP (r²SCAN), 4 runs (182 atoms): 1,216 to 3,315 s each on 32 vCPUs (AMD EPYC).", "single points in VASP (r²SCAN, HSE06), 3 runs (182 atoms): 6,826 to 8,723 s each on 32 vCPUs (AMD EPYC, Intel Xeon).", "r²SCAN single point in VASP, with Bader's charges by critic2 (182 atoms): 679 s on 32 vCPUs (Intel Xeon)."]}